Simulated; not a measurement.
{"formula": "Sc4AuSnN2", "space_group": "P-6m2", "property": "electric field gradients and quadrupole couplings", "method": {"name": "r²SCAN", "program": "dft", "known_error": "These runs use's own PAW data, which differ from the ground state's."}, "notes": ["The gradients are for atoms at rest. Vzz is the tensor's principal value of largest size. A coupling is the size of eQVzz/h, for the isotope's tabulated quadrupole moment Q (Stone, IAEA, INDC(NDS)-0833, 2021). A site's number counts its element's sites in the structure's order.", "Spin–orbit coupling is left out, which can move the gradients at and beside Au and Sn. In our tests it moved some heavy elements' by next to nothing, and Bi's in Bi₂Se₃ by over half."], "caution": "Some of these results are doubtful; see the notes after them.", "values": {"sites": {"Sc1": {"Vzz_1e21_V_per_m2": 1.56, "asymmetry": 0.0, "isotope": "45Sc", "quadrupole_coupling_size_MHz": 8.29, "highest_NQR_line_MHz": 1.78}, "Sc2": {"Vzz_1e21_V_per_m2": 0.02}, "Au": {"Vzz_1e21_V_per_m2": -33.3, "asymmetry": 0.0, "Vzz_axis": "along c", "isotope": "197Au", "quadrupole_coupling_size_MHz": 441, "highest_NQR_line_MHz": 221}, "Sn": {"Vzz_1e21_V_per_m2": -35.5, "asymmetry": 0.0}, "N": {"Vzz_1e21_V_per_m2": 0.08, "asymmetry": 0.0, "isotope": "14N", "quadrupole_coupling_size_MHz": 0.041, "highest_NQR_line_MHz": 0.031}}}, "structure": {"cell": {"a": 3.276, "c": 14.092}, "sites": [["Sc", "2g", 0, 0, 0.327], ["Sc", "2h", "1/3", "2/3", 0.1541], ["Au", "1a", 0, 0, 0], ["Sn", "1d", "1/3", "2/3", 0.5], ["N", "2i", "2/3", "1/3", 0.2471]], "relaxed_in": "r²SCAN", "starting_structure": "a calculated one from the Open Quantum Materials Database"}, "ground_state": {"method": "r²SCAN", "program": "dft", "energy_above_hull_meV_per_atom": 123, "magnetic_order": "none"}, "notes_on_the_results": {"notes": ["By Löwdin's projections in the DFT code, Au's d orbitals hold 9.63 electrons, and dxy + dx²−y² − (dxz + dyz)/2 − dz² is +0.07, with z along the axis of Vzz. These counts move charge from anions to cations, so they compare only between sites with like neighbours, and to about 0.03 electron. A positive imbalance makes Vzz more positive, but uneven p orbitals, which aren't counted, often outweigh it.", "The gradient at Au is less sure than the known error says. Those of linear gold(I) were 11 to 38% too small, and those of square-planar gold(III) up to 1.9 mm/s off, most of all where the measured one is near zero.", "At Sc1, Sc2, Sn and N, a coarser mesh of k-points may change the gradient by up to a quarter, or by 0.04 × 10²¹ V/m² where it is small.", "At Sc2 the asymmetry comes out as 0.00, and 45Sc's coupling and highest NQR line as 0.129 and 0.028 MHz. Only Vzz is given as a value, and it shows only that the gradient is near zero, since in a metal so small a one may be mostly the k-mesh's noise."]}, "run_times": {"this_property": ["r²SCAN single point with electric field gradients (8 atoms, 3,750 k-points): 1.7 min on 4 vCPUs (Intel Xeon).", "r²SCAN single point with electric field gradients on a coarser k-mesh as a check (8 atoms, 1,805 k-points): 56 s on 4 vCPUs (Intel Xeon).", "r²SCAN single point (8 atoms, 900 k-points): 43 s on 4 vCPUs (Intel Xeon).", "Together these used 13 vCPU-minutes."]}}